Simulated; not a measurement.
{"formula": "BaCuN", "space_group": "C2/c", "property": "orbital make-up of the electronic states", "method": {"name": "r²SCAN, with Löwdin's projections of the states", "program": "our DFT code", "known_error": "In our tests on 61 crystals, our DFT code and VASP agreed within 0.05 eV on a centre and 1 point on a share nine times in ten, but another choice of orbitals often changes a share by 10 to 60% of itself, and typically moves a centre by 0.1 eV, or by 0.3 for an early metal's d and 0.7 for a metal's p."}, "notes": ["Our DFT code projects the states on free atoms' orbitals, made orthogonal by Löwdin's method, and our own script averages over energy, so counts and shares are approximate.", "A shell's centre is the mean energy of the middle 80% of its filled states, over all its element's atoms, and its marks are the means around their 10% and 90% points. Its count includes its share of the bonds, so a formally empty shell has one too.", "What a shell has below the lowest energy that is counted, as in the 2s bands of N, O and F, is left out, so its count can be short.", "Energies are from the Fermi level, and states are counted down to −12 eV, or −17 for Ba 5p. A shell may have gaps between its marks, so its centre is a mean and needn't be a level. Weight in a distant band can pull a mark far out, and the centre too.", "Densities of states are of both spins, and are converged to about 5%, except beside narrow peaks and in dips. Those at the Fermi level are averaged over about 0.1 eV, so beside a steep edge they take in its tail.", "The rest of the states lies in shells that aren't named, such as most elements' outer s, or in no orbital, as between the atoms. Most metals' empty p shells aren't projected on, so their neighbours' counts and shares take in part of that weight.", "The empty d shell of Ba is projected on for the shares, and not for the counts.", "The d shell of Ba is wide enough to take in part of the neighbours' states, so its weight at the Fermi level can be too high.", "These states are calculated without spin–orbit coupling, which would split Ba 5p."], "caution": "The crystal's structure or ground state is in some doubt; see the notes after the results.", "structure": {"cell": {"a": 14.402, "b": 5.574, "c": 9.494, "beta": 102.79}, "sites": [["Ba", "4e", 0, 0.2827, 0.25], ["Ba", "8f", 0.1684, 0.2383, 0.6292], ["Cu", "4c", 0.25, 0.25, 0], ["Cu", "8f", 0.0743, 0.2315, 0.9413], ["N", "4a", 0, 0, 0], ["N", "8f", 0.1587, 0.457, 0.8942]], "relaxed_in": "r²SCAN", "starting_structure": "a measured one from the Crystallography Open Database"}, "values": {"filled_shells": {"Ba 5p": {"electrons_per_atom": 6.0, "centre_eV": -13.25, "lower_mark_eV": -14.4, "upper_mark_eV": -12.5}, "Cu 3d": {"electrons_per_atom": 9.5, "centre_eV": -3.1, "lower_mark_eV": -4.4, "upper_mark_eV": -1.6}, "N 2p": {"electrons_per_atom": 4.6, "centre_eV": -2.77, "lower_mark_eV": -5.1, "upper_mark_eV": -0.6}}, "states_at_the_fermi_level_per_eV_per_atom": 0.024, "mean_states_per_eV_per_atom_in_ranges_from_the_fermi_level": {"−1.5 to 0 eV": 0.54, "−0.3 to 0 eV": 0.21, "0 to 0.3 eV": 0.016, "0 to 1.5 eV": 0.25}, "shares_at_the_fermi_level_percent": {"N 2p": 49, "Cu 3d": 25, "Ba 5d": 21, "the rest": 6}, "states_at_the_fermi_level_per_eV_per_atom_of_its_element": {"Ba 5d": 0.015, "Cu 3d": 0.018, "N 2p": 0.035}}, "ground_state": {"method": "r²SCAN", "program": "our DFT code", "energy_above_hull_meV_per_atom": 0, "magnetic_order": "none"}, "notes_on_the_results": {"notes": ["Within 1.5 eV of the Fermi level the density of states, per eV and atom and averaged over about 0.1 eV, is highest (0.94) at −0.55 eV. It stays above half of that from −0.78 to −0.28 eV. Within 1.5 eV of the Fermi level it is lowest (0.014) at +0.10 eV.", "The remaining notes are on the crystal's structure and ground state.", "The ground state's bands, in r²SCAN, touch or overlap only slightly, and that functional can close a real gap."]}, "run_times": {"this_property": ["Our DFT code, r²SCAN single point with density of states, 2 runs (18 atoms, 196 k-points, 1,183-point k-mesh for the density of states): 94 s to 1.7 min each on 16 vCPUs (AMD EPYC).", "Of these, the runs added for the analysis of the shells (methods run: r²SCAN) used 27 vCPU-minutes.", "Of these, the runs added for the analysis of the Fermi level (methods run: r²SCAN) used 25 vCPU-minutes.", "A calculation may also rest on runs that weren't added for it."]}}